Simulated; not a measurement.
{"formula": "FePd5Cu2", "space_group": "Fmm2", "property": "band gap", "method": {"name": "HSE06, without phonons or spin–orbit coupling", "program": "dft", "known_error": "In our tests HSE06 closed several narrow gaps, of up to 0.3 eV, and an optical one of 0.75 eV. A zero can also be false where the real crystal has a lower symmetry."}, "notes": ["The remaining notes are on the crystal's structure and ground state.", "r²SCAN puts the magnetic metals Cr, Fe and Co too low in energy beside many of their compounds, so one that has been made can seem unstable, most of all where that element is among its competing phases.", "r²SCAN can give a metal moments that are too large, or that the real one lacks, and can choose the wrong order."], "structure": {"cell": {"a": 5.543, "b": 8.827, "c": 9.107}, "sites": [["Fe", "4a", 0, 0, 0], ["Pd", "4a", 0, 0, 0.4983], ["Pd", "8b", 0.25, 0.25, 0.0618], ["Pd", "8d", 0.2498, 0, 0.7524], ["Cu", "8c", 0, 0.25, 0.3138]], "relaxed_in": "r²SCAN", "starting_structure": "a calculated one from the Alexandria database"}, "values": {"band_gap_eV": 0.0}, "ground_state": {"method": "r²SCAN", "program": "dft", "energy_above_hull_meV_per_atom": 66, "band_gap_eV": 0.0, "magnetic_order": "ferromagnetic"}, "notes_on_the_results": {"notes": ["Neither spin has a gap at the Fermi level in HSE06.", "The remaining notes are on the crystal's structure and ground state.", "The crystal's relaxation began in space group Cm with 8 atoms in the primitive cell, and ended within 0.03 Å of the higher symmetry of space group Fmm2."]}, "run_times": {"this_property": ["HSE06 single point with band energies (8 atoms, 5×5×5 k-mesh, bands at 13 k-points, spin-polarised): 87 s on 16 vCPUs (AMD EPYC).", "HSE06 single point (8 atoms, 5×5×5 k-mesh, spin-polarised): 3.0 min on 16 vCPUs (Intel Xeon).", "Together these used 70 vCPU-minutes."]}}